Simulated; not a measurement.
{"formula": "AlV2Te4", "space_group": "Fd-3m", "property": "orbital make-up of the electronic states", "method": {"name": "r²SCAN+rVV10, with Löwdin's projections of the states", "program": "our DFT code", "known_error": "In our tests on 61 crystals, our DFT code and VASP agreed within 0.05 eV on a centre and 1 point on a share nine times in ten, but another choice of orbitals often changes a share by 10 to 60% of itself, and typically moves a centre by 0.1 eV, or by 0.3 for an early metal's d and 0.7 for a metal's p."}, "notes": ["Our DFT code projects the states on free atoms' orbitals, made orthogonal by Löwdin's method, and our own script averages over energy, so counts and shares are approximate.", "A shell's centre is the mean energy of the middle 80% of its filled states, over all its element's atoms, and its marks are the means around their 10% and 90% points. Its count includes its share of the bonds, so a formally empty shell has one too.", "Energies are from the Fermi level, and states are counted down to −17 eV. A shell may have gaps between its marks, so its centre is a mean and needn't be a level. Weight in a distant band can pull a mark far out, and the centre too.", "Densities of states are of both spins, and are converged to about 5%, except beside narrow peaks and in dips. Those at the Fermi level are averaged over about 0.1 eV, so beside a steep edge they take in its tail.", "The rest of the states lies in shells that aren't named, such as most elements' outer s, or in no orbital, as between the atoms. Most metals' empty p shells aren't projected on, so their neighbours' counts and shares take in part of that weight.", "These states are calculated without spin–orbit coupling, which would split Te 5p.", "The remaining notes are on the crystal's structure and ground state.", "r²SCAN+rVV10 can give a metal moments that are too large, or that the real one lacks, and can choose the wrong order."], "caution": "Some of these results are doubtful; see the notes after them.", "values": {"filled_shells": {"Al 3p": {"electrons_per_atom": 1.8, "centre_eV": null, "lower_mark_eV": null, "upper_mark_eV": -1.7}, "V 3d": {"electrons_per_atom": 3.8, "centre_eV": -1.07, "lower_mark_eV": -3.4, "upper_mark_eV": -0.1}, "Te 5s": {"electrons_per_atom": 1.7, "centre_eV": -11.28, "lower_mark_eV": -12.0, "upper_mark_eV": -9.3}, "Te 5p": {"electrons_per_atom": 4.5, "centre_eV": -2.8, "lower_mark_eV": -5.0, "upper_mark_eV": -1.2}}, "states_at_the_fermi_level_per_eV_per_atom": 0.29, "mean_states_per_eV_per_atom_in_ranges_from_the_fermi_level": {"−1.5 to 0 eV": 0.81, "−0.3 to 0 eV": 1.25, "0 to 0.3 eV": 0.29, "0 to 1.5 eV": 0.14}, "shares_at_the_fermi_level_percent": {"V 3d": 82, "Te 5p": 14, "Al 3p": 1, "Te 5s": 1, "the rest": 2}, "states_at_the_fermi_level_per_eV_per_atom_of_its_element": {"Al 3p": 0.019, "V 3d": 0.82, "Te 5s": 0.004, "Te 5p": 0.071}}, "structure": {"origin_choice": 2, "cell": {"a": 11.474}, "sites": [["Al", "8a", 0.125, 0.125, 0.125], ["V", "16d", 0.5, 0.5, 0.5], ["Te", "32e", 0.2573, 0.2573, 0.2573]], "relaxed_in": "r²SCAN+rVV10", "starting_structure": "a calculated one from the Alexandria database"}, "ground_state": {"method": "r²SCAN+rVV10", "program": "our DFT code", "energy_above_hull_meV_per_atom": 26, "magnetic_order": "ferromagnetic"}, "notes_on_the_results": {"notes": ["Part of Al 3p lies far down, among the s bands, which pull its lower mark down to −11.4 eV, and can pull its centre too, which comes out at −5.45 eV, so neither is given as a value.", "Averaged over about 0.1 eV, the curve that gives the ranges' means has 0.522 at its own Fermi level, so the figures at the Fermi level depend much on how the states are smeared and sampled.", "Within 1.5 eV of the Fermi level the density of states, per eV and atom and averaged over about 0.1 eV, is highest (1.38) at −0.20 eV. It stays above half of that from −0.68 to −0.03 eV. Within 1.5 eV of the Fermi level it is lowest (0.015) at +0.60 eV.", "The remaining notes are on the crystal's structure and ground state.", "The V ions lie on a symmetry axis and, by a rough count from the net moment, may have their d level partly filled, and no run started from a Jahn–Teller distortion that alternates from ion to ion. So r²SCAN+rVV10 could have missed a gap that needs such a distortion, or an order of the orbitals or charges.", "Spin–orbit coupling takes the ground state's density of states at the Fermi level from 0.29 to 0.02 per eV per atom."]}, "run_times": {"this_property": ["Our DFT code, r²SCAN+rVV10 single point with density of states (14 atoms, 6×6×6 k-mesh, 10×10×10 k-mesh for the density of states, spin-polarised): 73 s on 16 vCPUs (Intel Xeon)."]}}